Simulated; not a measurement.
{"formula": "SrFe2O4", "space_group": "P2_1/m", "property": "phonon spectrum", "method": {"name": "harmonic phonons by finite displacements in r²SCAN+U", "program": "The DFT code for the forces and phonopy 4.13 for the interpolation, with our own scripts for the force constants and sums", "known_error": "In our tests of r²SCAN on magnetic insulators, mostly with a U, the highest optical frequency at Γ, without any longitudinal shift, was typically 1% from the measured one and at worst 35% (17 crystals), and the entropy, which lacks the spins' part, up to 22% too low (4)."}, "notes": ["The force constants are from frozen waves at 8 distinct wavevectors, on a superlattice that is at least 8 Å across.", "Its magnetic state has less symmetry than its space group, as has any distortion that comes with it, which can split modes, and where it makes two kinds of one named point, the softer is listed.", "The LO–TO splitting is from Born charges and ε∞ found by perturbation theory with PBEsol+U, on the crystal as relaxed in PBEsol+U, with a U of 3.5 eV on Fe, so the longitudinal modes and the highest frequency are less sure than the rest.", "The optical frequencies at Γ are without the shift of the longitudinal modes.", "On a superlattice under 10 Å across the displacements may be off by 5% or more, since it has few of the long waves on which they rest.", "The sums over the modes are given whether or not the crystal survives to each temperature, and leave out anharmonicity, thermal expansion and the spins' part.", "An instability between the calculated wavevectors could be missed, as could a weak one to a uniform strain.", "The Debye temperature is that of a Debye spectrum with the same mean frequency, and can lie far from the usual one, which rests on the sound waves.", "The dispersion's lines are in the reciprocal axes of the conventional cell, and run from Γ up to the wave that doubles the primitive cell. A point with * is interpolated, which is least sure for the lowest branches, and can make a real mode imaginary. At ζ = 0 the longitudinal modes have their shift for that direction. On a superlattice under 10 Å across, a low mode with * can be off by half or more, as one was in our test of HfVGe. The moments make some equivalent directions unlike. Each line is only one of those, and its indices don't say which.", "Wavevectors q are in the reciprocal axes of the conventional cell.", "The remaining notes are on the crystal's structure and ground state.", "In our tests on oxides, the gap in r²SCAN with a U missed measured ones by 0.5 eV on average, and was about as often too wide as too narrow.", "r²SCAN+U can choose the wrong magnetic order, or give one to a crystal that really has none."], "caution": "The crystal's structure or ground state is in some doubt; see the notes after the results.", "structure": {"cell": {"a": 5.912, "b": 4.011, "c": 7.548, "beta": 101.4}, "sites": [["Sr", "2e", 0.2292, 0.25, 0.4235], ["Fe", "2e", 0.3448, 0.25, 0.8668], ["Fe", "2e", 0.8429, 0.25, 0.8906], ["O", "2e", 0.0403, 0.25, 0.6948], ["O", "2e", 0.1454, 0.25, 0.0741], ["O", "2e", 0.5568, 0.25, 0.6919], ["O", "2e", 0.6402, 0.25, 0.0734]], "relaxed_in": "r²SCAN+U (U = 2.5 eV on Fe)", "starting_structure": "a calculated one from the Open Quantum Materials Database"}, "values": {"has_imaginary_modes": false, "highest_frequency_cm-1": 620, "optical_frequencies_at_gamma_cm-1": [94, 130, 131, 141, 157, 166, 170, 190, 192, 211, 221, 227, 266, 266, 267, 285, 292, 302, 308, 310, 329, 342, 345, 361, 375, 400, 412, 422, 430, 443, 479, 484, 485, 494, 541, 547, 568, 568, 579], "highest_longitudinal_frequency_at_gamma_cm-1": 589, "frequencies_at_zone_boundary_cm-1": {"q = (0, 0, 1/2)": [54, 54, 72, 97, 132, 147, 151, 152, 161, 166, 170, 189, 193, 218, 228, 267, 268, 285, 293, 296, 301, 310, 312, 329, 337, 342, 374, 378, 389, 410, 435, 442, 479, 482, 485, 498, 531, 541, 562, 576, 581, 603], "q = (1/2, 0, 0)": [87, 89, 92, 106, 128, 130, 135, 157, 191, 196, 196, 207, 217, 224, 250, 261, 266, 279, 285, 286, 293, 294, 337, 352, 353, 383, 383, 402, 408, 420, 428, 428, 462, 470, 513, 515, 525, 534, 541, 562, 592, 593], "q = (1/2, 0, 1/2)": [93, 100, 105, 116, 128, 135, 141, 154, 158, 182, 195, 216, 220, 224, 254, 264, 269, 277, 284, 287, 293, 294, 335, 355, 367, 382, 383, 392, 402, 424, 439, 442, 462, 472, 496, 520, 525, 541, 557, 562, 565, 575], "q = (1/2, 1/2, 1/2)": [103, 104, 129, 129, 149, 151, 175, 175, 196, 198, 236, 238, 242, 243, 265, 266, 282, 283, 294, 294, 318, 321, 328, 331, 379, 382, 399, 399, 417, 418, 427, 432, 450, 452, 471, 471, 478, 480, 581, 583, 613, 615], "q = (1/2, 1/2, 0)": [106, 106, 135, 135, 147, 148, 168, 169, 190, 192, 240, 241, 243, 244, 271, 271, 287, 288, 295, 295, 317, 320, 331, 333, 378, 379, 400, 401, 405, 406, 424, 427, 438, 439, 467, 468, 499, 500, 582, 583, 614, 615], "q = (0, 1/2, 1/2)": [117, 118, 120, 120, 136, 136, 140, 142, 205, 205, 214, 214, 233, 233, 264, 265, 281, 286, 298, 299, 316, 319, 328, 328, 366, 367, 374, 376, 391, 393, 430, 441, 461, 462, 468, 468, 503, 504, 584, 584, 616, 618], "q = (0, 1/2, 0)": [120, 120, 132, 132, 139, 141, 142, 142, 195, 196, 211, 212, 223, 224, 265, 265, 282, 285, 305, 309, 317, 319, 327, 328, 366, 367, 378, 380, 388, 389, 455, 455, 462, 462, 471, 475, 475, 480, 583, 584, 616, 618]}, "dispersion_cm-1": {"(ζ, 0, 0)": {"ζ = 0": [0, 0, 0, 94, 130, 131, 141, 157, 166, 170, 190, 192, 211, 222, 227, 266, 267, 285, 292, 297, 302, 308, 323, 329, 345, 358, 375, 400, 412, 422, 427, 443, 479, 484, 484, 494, 541, 547, 568, 568, 579, 580], "ζ = 1/4*": [45, 54, 89, 123, 124, 130, 136, 151, 163, 182, 194, 197, 222, 225, 227, 264, 274, 286, 288, 292, 300, 301, 332, 333, 355, 370, 378, 404, 408, 423, 434, 437, 448, 479, 495, 518, 529, 540, 555, 573, 582, 587], "ζ = 1/2": [87, 89, 92, 106, 128, 130, 135, 157, 191, 196, 196, 207, 217, 224, 250, 261, 266, 279, 285, 286, 293, 294, 337, 352, 353, 383, 383, 402, 408, 420, 428, 428, 462, 470, 513, 515, 525, 534, 541, 562, 592, 593]}, "(0, ζ, 0)": {"ζ = 0": [0, 0, 0, 94, 131, 132, 141, 157, 166, 170, 190, 192, 211, 221, 227, 266, 266, 268, 285, 302, 308, 310, 329, 335, 342, 345, 361, 400, 412, 421, 430, 443, 472, 479, 485, 494, 541, 545, 559, 568, 573, 579], "ζ = 1/4*": [72, 73, 110, 119, 134, 139, 149, 153, 161, 192, 199, 204, 211, 225, 260, 268, 273, 277, 283, 311, 315, 316, 326, 340, 346, 353, 370, 396, 401, 403, 439, 442, 452, 454, 491, 493, 500, 504, 573, 573, 609, 614], "ζ = 1/2": [120, 120, 132, 132, 139, 141, 142, 142, 195, 196, 211, 212, 223, 224, 265, 265, 282, 285, 305, 309, 317, 319, 327, 328, 366, 367, 378, 380, 388, 389, 455, 455, 462, 462, 471, 475, 475, 480, 583, 584, 616, 618]}, "(0, 0, ζ)": {"ζ = 0": [0, 0, 0, 94, 130, 131, 141, 157, 166, 170, 190, 193, 211, 227, 247, 266, 267, 270, 285, 292, 302, 308, 310, 329, 342, 345, 366, 375, 400, 412, 422, 443, 479, 483, 485, 494, 541, 547, 558, 568, 579, 588], "ζ = 1/4*": [31, 34, 76, 87, 112, 143, 144, 157, 163, 170, 189, 192, 207, 219, 227, 267, 268, 285, 288, 293, 302, 309, 311, 329, 340, 342, 372, 375, 395, 411, 427, 445, 479, 482, 485, 496, 536, 543, 561, 573, 580, 596], "ζ = 1/2": [54, 54, 72, 97, 132, 147, 151, 152, 161, 166, 170, 189, 193, 218, 228, 267, 268, 285, 293, 296, 301, 310, 312, 329, 337, 342, 374, 378, 389, 410, 435, 442, 479, 482, 485, 498, 531, 541, 562, 576, 581, 603]}}, "density_of_states": {"bin_width_cm-1": 40, "percent_of_modes": [0, 1, 6, 10, 7, 8, 8, 10, 7, 9, 7, 8, 6, 2, 6, 3]}, "mean_frequency_cm-1": 325, "mean_frequency_by_element_cm-1": {"Sr": 148, "Fe": 248, "O": 407}, "debye_temperature_of_the_mean_frequency_K": 623, "widest_gap_cm-1": 0, "zero_point_energy_meV_per_atom": 60.4, "vibrational_free_energy_meV_per_atom": {"50 K": 60, "100 K": 59, "200 K": 50, "298 K": 34, "600 K": -54, "1000 K": -227}, "vibrational_entropy_J_per_K_mol_atoms": {"50 K": 0.9, "100 K": 4.2, "200 K": 12.4, "298 K": 19.7, "600 K": 35.1, "1000 K": 47.4}, "isochoric_heat_capacity_J_per_K_mol_atoms": {"50 K": 2.3, "100 K": 7.8, "200 K": 16.1, "298 K": 20.0, "600 K": 23.5, "1000 K": 24.4}, "isochoric_specific_heat_at_298_K_J_per_g_K": 0.532, "mean_on_site_force_constant_N_per_m": {"Sr": 131, "Fe": 242, "O": 169}, "rms_displacement_along_one_axis_at_298_K_Å": {"Sr": 0.076, "Fe": 0.067, "O": 0.075}, "rms_displacement_along_one_axis_at_0_K_Å": {"Sr": 0.038, "Fe": 0.039, "O": 0.054}, "rms_displacement_by_axis_at_298_K_Å": {"Sr": {"a": 0.081, "b": 0.076, "c": 0.069}, "Fe": {"a": 0.064, "b": 0.069, "c": 0.068}, "O": {"a": 0.072, "b": 0.078, "c": 0.074}}}, "ground_state": {"method": "r²SCAN+U", "program": "dft", "energy_above_hull_meV_per_atom": 20, "magnetic_order": "antiferromagnetic"}, "notes_on_the_results": {"notes": ["The zone's boundary is listed only where a wave doubles the cell. The softest mode there has 68% of its kinetic energy on Fe and 27% on O.", "The spectrum has no gap wider than 6 cm⁻¹.", "The forces are those of its calculated antiferromagnetic order at 0 K.", "The remaining notes are on the crystal's structure and ground state.", "Another structure of this formula, a measured one (COD 1526519) in space group P2_1/c, lies 18 meV per atom below the crystal."]}, "run_times": {"this_property": ["r²SCAN+U single point, 190 runs (spin-polarised): from 12 s (28 atoms, 64 k-points) to 3.7 min (56 atoms, 32 k-points) on 16 vCPUs, summing to 2.8 h.", "PBEsol+U single point, 2 runs (28 atoms, spin-polarised): 5 s (36 k-points) and 15 s (140 k-points) on 16 vCPUs (AMD EPYC).", "PBEsol+U relaxation (28 atoms, 36 k-points, spin-polarised, 6 steps): 21 s on 16 vCPUs (Intel Xeon).", "PBEsol+U single point with band energies, 3 runs (28 atoms, 140 k-points, spin-polarised): from 19 s (bands at 30 k-points) to 67 s (bands at 45 k-points) on 16 vCPUs, summing to 2.2 min.", "PBEsol+U DFPT permittivity and Born charges with their ground state (28 atoms, 80 k-points, further k-points of its own for the field's response, spin-polarised): 4.5 min on 16 vCPUs (Intel Xeon).", "phonopy, phonon spectrum and thermal properties from given force constants (14 atoms): 19 s on 4 vCPUs (Intel Xeon).", "phonopy, phonon density of states from given force constants (14 atoms): 9 s on 4 vCPUs (Intel Xeon).", "phonopy, phonon dispersion from given force constants (14 atoms): 2 s on 4 vCPUs (Intel Xeon).", "Together these used 47 vCPU-hours."]}}